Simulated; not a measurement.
{"formula": "Ba2Mg2Bi2Sb", "space_group": "C2/m", "property": "magnetic ground state among collinear orders", "method": {"name": "r²SCAN+rVV10", "program": "dft", "known_error": "On insulators without a U in our tests, it told rightly whether a magnet has a net moment or is an antiferromagnet in 124 of 135, missed measured ordered moments by 0.4 μB on average, and gave an order to 9 of 22 that really have none. Its competing phases and elements may have used any of our builds. Put on one zero, their energies agreed within 0.13 meV per atom in nine of ten, but about one magnetic run in fifty ended in another state."}, "notes": ["The moments are spins alone, and a site's is that within a sphere whose radius is about 0.4 of its atom's shortest bond.", "The values leave out spin–orbit coupling.", "Without spin–orbit coupling, the gap in r²SCAN+rVV10 of a compound of Pb, Bi or Po can be far wider than the real one, as it is in PbTe and Bi₂Te₃."], "caution": "Some of these results are doubtful; see the notes after them.", "values": {"magnetic_order": "antiferromagnetic", "kind_of_order_is_decided_in_this_method": true, "net_moment_μB_per_formula_unit": 0.0, "site_moments_μB": {"Bi": [0.09, -0.09]}, "list_of_orders": [{"order": "the ground state's order", "energy_meV_per_magnetic_atom": -8.8}, {"order": "no moments", "energy_meV_per_magnetic_atom": 0}]}, "structure": {"cell": {"a": 14.393, "b": 4.897, "c": 8.863, "beta": 127.56}, "sites": [["Ba", "4i", 0.4393, 0, 0.1956], ["Mg", "4i", 0.2137, 0, 0.3486], ["Bi", "4i", 0.1639, 0, 0.6327], ["Sb", "2a", 0, 0, 0]], "relaxed_in": "r²SCAN+rVV10", "starting_structure": "a calculated one from the Alexandria database"}, "ground_state": {"method": "r²SCAN+rVV10", "program": "dft", "energy_above_hull_meV_per_atom": 107}, "notes_on_the_results": {"notes": ["By their coarse meshes of k-points, the list's energies can be several meV off.", "Spins are parallel out to 4.98 Å, and opposed in all of the Bi–Bi pairs at 5.90 Å and in none at 6.18 Å. The spins form (001) layers 1.9 to 5.2 Å apart, two up and two down.", "This is the lowest state found from seven collinear starts. The list's distances and energies, per Bi, are from rougher runs with fewer k-points, on the structure relaxed from parallel spins. With the two compared states relaxed and with the full k-points, this state lies 7.1 meV per Bi below the state without moments."]}}